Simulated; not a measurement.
{"formula": "Ba2Mg6Al", "space_group": "C2/m", "property": "optical response and colour of a metal", "method": {"name": "r²SCAN", "program": "dft", "known_error": "In our tests on 21 metals, its reflectance near 633 nm missed the measured one by 4 percentage points in the median, but by 19 to 28 in copper, TiN and AuAl₂, and in an earlier test by 38 in VN."}, "notes": ["The spectrum is that of independent particles, without local fields or spin–orbit coupling. The free electrons' damping isn't calculated, but taken as 0.1 eV. The transitions between bands are smeared by 0.1 eV, and their lifetimes, which would smooth peaks and dips, are left out.", "A reflectance is a flat surface's at normal incidence, and the colour is that of its mirror reflection in daylight. They and ε are means over polarisations. The film is free-standing and has that mean ε, and the sunlight is AM1.5G. The sphere is far smaller than the wavelength, and a value for a range is a mean over photon energy.", "The lowest plasmon is taken as the first energy at which ε₁ rises through zero with an ε₂ under 2, or under 5 if that zero is sharp. The strongest peak of energy loss can lie far higher. Over 8 eV ε₁ often grazes zero, so the plasmon can be many eV wide, and another zero could have counted. Its energy hasn't been tested against measurement."], "values": {"unscreened_plasma_energy_of_free_electrons_eV": 3.37, "least_unscreened_plasma_energy_over_polarisations_eV": 3.29, "polarisation_of_plasmon_and_onset": "none, as they are those of the mean ε", "lowest_plasmon_eV": 9.58, "interband_onset_eV": null, "reflectance_percent": {"450 nm": 64, "550 nm": 65, "633 nm": 65, "650 nm": 65}, "permittivity_at_633_nm": {"ε1": -10, "ε2": 17}, "interband_ε2": {"0.5 eV": 88, "0.75 eV": 57, "1 eV": 37, "1.25 eV": 30, "1.5 eV": 23, "2 eV": 16, "3 eV": 7.8, "5 eV": 1.7}, "plasmonic_quality_−ε1/ε2_at_633_nm": 0.6, "colour_CIELAB": {"L*": 84, "a*": 1, "b*": 1, "C*": 1}, "sunlight_absorbed_by_an_opaque_piece_percent": 31, "daylight_through_a_10_nm_film_percent": 28, "width_of_hyperbolic_range_eV": 0.0, "absorption_of_a_small_sphere_in_water_um2_per_um3": {"400 to 700 nm": 20, "700 to 1350 nm": 4.8}, "mean_interband_ε2_from_800_to_2500_nm": 43}, "structure": {"cell": {"a": 10.711, "b": 6.839, "c": 7.351, "beta": 96.7}, "sites": [["Ba", "4i", 0.3416, 0, 0.1113], ["Mg", "4i", 0.1284, 0, 0.6831], ["Mg", "8j", 0.115, 0.2676, 0.3628], ["Al", "2a", 0, 0, 0]], "relaxed_in": "r²SCAN", "starting_structure": "a calculated one from the Alexandria database"}, "ground_state": {"method": "r²SCAN", "program": "dft", "energy_above_hull_meV_per_atom": 79, "magnetic_order": "none"}, "notes_on_the_results": {"notes": ["The free electrons' plasma energy is 3.37 eV (3.5 at 35° from a, 3.3 along b and 3.3 at 28° from c). With the transitions between bands, the lowest plasmon lies at 9.58 eV, where the mean ε₁ rises through zero and ε₂, with the free electrons' part, is 0.19.", "The mean ε₂ of the transitions between bands is already over 1 at 0.3 eV, the lowest energy that is looked at, so no onset is given. A clear window, in which it stays under 1 just above the plasmon, is looked for only where the plasmon lies under 5 eV.", "At 633 nm, depending on the polarisation, the reflectance runs from 60 to 69%, a contrast of 9 points.", "The absorption of a small sphere of it in water has no strong, clear peak between 0.5 and 5 eV, but rises to 301 μm² per μm³ by 5 eV. The sphere's plasmon needs ε₁ near −3.5 and a small ε₂."]}, "run_times": {"this_property": ["r²SCAN single point with independent-particle optics (9 atoms, 245 k-points, 126 bands, k·p interpolation between the k-points): 2.1 min on 4 vCPUs (AMD EPYC)."]}}